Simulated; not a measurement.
{"formula": "ReB4", "space_group": "P6_3/mmc", "property": "relaxed structure and ground state", "method": {"name": "r²SCAN+D4", "program": "dft", "in_general": "The crystal is relaxed with density functional theory in a plane-wave PAW code, using r²SCAN+D4, with spin. That is r²SCAN, a meta-GGA functional, with the D4 correction for dispersion forces. DFT starts from a learned potential's guess (PET-MAD or PET-OMat) where that lies near the starting structure, and from the starting structure too where the guess goes far. A few collinear magnetic orders are tried wherever a moment survives, and the relaxation keeps the starting symmetry unless such an order lowers it. All this is at 0 K, for perfectly ordered crystals, without zero-point energy, spin–orbit coupling or a Hubbard U. D4 adds an attraction between pairs of atoms, whose strength goes by their elements, their numbers of neighbours and their estimated charges, and a term for triples. For many elements the pairs' strength can change abruptly with the number of neighbours, which put steps of up to 40 meV per atom in the energies of their measured crystals as we scaled the cells. Such steps turned up with Be, Na, Mg, K, Ca, Cr, Mn, Fe, Co, Ni, Rb, Sr, Tc, Ru, Pd, In, Sn, Cs, Ba, Eu, Re, Os, Tl and Pb, though seldom with some of them. Smaller ones, of up to about 7 meV per atom, also turned up with some of the other elements, most often Mo and W."}, "notes": ["The dispersion term of r²SCAN+D4 can change abruptly with an atom's number of neighbours. As we scaled measured crystals' cells, this put steps of up to 10 meV per atom in the energies of some with Re. We didn't check this crystal or its elements' references for such a step. One could make its cell and energy wrong."], "structure": {"cell": {"a": 2.921, "c": 10.764}, "sites": [["Re", "2c", "1/3", "2/3", 0.25], ["B", "4f", "1/3", "2/3", 0.0418], ["B", "4f", "1/3", "2/3", 0.6155]], "relaxed_in": "r²SCAN+D4", "starting_structure": "a guess, made by putting its elements into the structure of WB4 from the Open Quantum Materials Database", "before_relaxation": {"space_group": "P6_3/mmc", "cell": {"a": 2.951, "c": 10.999}, "sites": [["Re", "2c", "1/3", "2/3", 0.25], ["B", "4f", "1/3", "2/3", 0.0454], ["B", "4f", "1/3", "2/3", 0.6109]]}}, "values": {"volume_Å3_per_atom": 7.95, "density_g_per_cm3": 9.58, "formation_energy_eV_per_atom": -0.215, "band_gap_eV": 0.0, "magnetic_order": "none"}, "notes_on_the_results": {"notes": ["Relaxed ReB₄: space group P6_3/mmc, 10 atoms in the primitive cell, 7.95 Å³ per atom, 9.58 g/cm³", "Neighbours: Re has 8 B (6 at 2.22 and 2 at 2.24 Å) and 6 Re at 2.92 Å. B1 has 7 B (1 at 1.69, 3 at 1.86 and 3 at 1.91 Å) and 1 Re at 2.24 Å. B2 has 4 B (1 at 1.69 and 3 at 1.86 Å) and 3 Re at 2.22 Å.", "Formation energy: −0.215 eV per atom, from hcp Re (space group P6_3/mmc) and α-rhombohedral B (space group R-3m).", "Magnetism: no moments survive from a start with parallel spins.", "Band gap (r²SCAN+D4): none, so it is a metal. The density of states at the Fermi level, averaged over about 0.1 eV, is 0.18 per eV per atom."]}, "run_times": {"this_calculation": ["The learned potential PET-MAD, first guess at the structure, which DFT may not use (10 atoms): 10 s on 4 vCPUs (AMD EPYC).", "r²SCAN+D4 single point, 4 runs (10 atoms): from 4 s (576 k-points, light settings) to 6 s (1,445 k-points) on 4 vCPUs (AMD EPYC), summing to 20 s.", "r²SCAN+D4 relaxation (10 atoms, 676 k-points, 6 steps): 8 s on 4 vCPUs (AMD EPYC).", "r²SCAN+D4 relaxation (10 atoms, 1,445 k-points, 5 steps): 5 s on 16 vCPUs (AMD EPYC).", "r²SCAN+D4 single point with band energies (10 atoms, 784 k-points, bands at 216 k-points): 10 s on 4 vCPUs (AMD EPYC).", "Together these used 4.5 vCPU-minutes."]}}